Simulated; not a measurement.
{"material": "amorphous Al₃₉B₂₂Ca₂₀Si₁₉ oxide", "family": "silicate glasses and oxynitrides", "design": {"base": "Al", "second": "Si", "second_percent": 19, "third": "Ca", "third_percent": 20, "fourth": "B", "fourth_percent": 22, "nitrogen": 0}, "nominal_atomic_percent": {"Al": 15.63, "B": 8.82, "Ca": 8.02, "O": 59.92, "Si": 7.62}, "method": "One cell of this glass, which learned potentials quenched from the melt and DFT then relaxed. One cell's values scatter about the glass's. Springs kept the hot anions from pairing. So fast a quench leaves more disorder than a real glass has, and the composition may really crystallise or unmix. VASP then calculated the cells in r²SCAN+rVV10 at one k-point, without spin. A learned potential proposes how the ions follow a strain or a field, and directions in which it slides are pinned. That can leave one cell's modulus a fifth too high. The moduli are Voigt's averages, an upper bound. Neighbours are counted within 1.32 times the cation's usual distance to its three nearest anions, and their means are over the cations. The mean bond length averages each kind of bond's median. The formation energy is from the elements' crystals and molecules, with no correction. The electrons' responses are plain r²SCAN's. The spectrum is of independent electrons on a finer mesh, with the empty bands raised by HSE06's shift. Tauc's line is fitted where α is 30,000 to 200,000 per cm, and no gap is given where it ends well below the cells' lowest transitions. The index is at 633 nm, from ε∞ in a finite field, with that spectrum's dispersion.", "check_against_measurements": {"summary": "Against measurements on dense films and bulk glasses of oxides and oxynitrides, this method's mean error, and its root-mean-square error in a change, were: density 1% low and 5% (45 cases); Young's modulus 18% low and 21% (29 cases); index 1% high and 3% (34 cases); dielectric constant κ 3% low and 37% (76 cases); Tauc gap 13% low and 23% (31 cases, and 1 with no value). Over amorphous materials of all sorts, they were 1% high and 2% for 50 bond lengths, and 1% high and 13% for 53 coordination numbers. No formation energy or thermal conductivity was compared.", "properties": {"density": {"bar": "met", "least_change_taken_as_resolved": "12%"}, "Young's modulus": {"bar": "missed, with an error in a change of 21% (23% among films), against a bar of 11% and 64% for predicting no change", "least_change_taken_as_resolved": "26%"}, "refractive index": {"bar": "missed, with an error in a change of 4.1% among films, against a bar of 3.5% and 19% for predicting no change", "least_change_taken_as_resolved": "7%"}, "dielectric constant κ": {"bar": "missed, with an error in a change of 37% (45% among films), against a bar of 15% and 90% for predicting no change", "least_change_taken_as_resolved": "57%"}, "Tauc gap": {"bar": "missed, with an error in a change of 23%, against a bar of 9% and 39% for predicting no change", "least_change_taken_as_resolved": "26%"}, "mean bond length": {"bar": "missed, with an error in a change of 2.7% among films, against a bar of 2% and 22% for predicting no change", "least_change_taken_as_resolved": "4%"}, "mean coordination number": {"bar": "missed, with an error in a change of 13% (15% among films), against a bar of 10% and 69% for predicting no change", "least_change_taken_as_resolved": "17%"}}}, "atoms_in_the_cell": {"Al": 15, "B": 9, "Ca": 8, "O": 58, "Si": 7}, "density_g_per_cm3": 2.726, "youngs_modulus_gpa": 91.374, "mean_coordination": 4.385, "mean_bond_length_angstrom": 1.869, "formation_energy_ev_per_atom": -3.083, "static_dielectric_constant": 7.444, "refractive_index": 1.612, "tauc_gap_ev": 6.606, "bulk_modulus_gpa": 59.375, "shear_modulus_gpa": 36.74, "electronic_dielectric_constant": 2.562, "hse06_gap_between_levels_at_gamma_ev": 5.52, "failures": [], "structure_from_the_learned_potential": {"cubic_cell_side_angstrom": 10.606, "positions_angstrom": {"Al": [[8.0, 4.464, 4.677], [0.336, 10.254, 3.656], [3.255, 0.594, 4.545], [2.396, 4.753, 2.24], [3.348, 6.446, 10.396], [3.42, 3.83, 4.942], [0.333, 3.784, 5.887], [3.743, 7.288, 2.807], [10.531, 9.366, 0.789], [6.365, 6.362, 9.168], [4.956, 8.999, 5.188], [1.979, 10.421, 9.785], [10.269, 8.382, 6.24], [8.345, 0.281, 2.171], [7.444, 3.162, 2.119]], "B": [[3.642, 8.766, 0.978], [5.508, 1.873, 8.847], [3.197, 9.854, 7.026], [2.154, 0.742, 1.864], [8.671, 10.254, 7.941], [9.717, 2.189, 3.957], [7.932, 10.028, 10.431], [9.5, 6.248, 5.198], [8.015, 1.831, 8.093]], "Ca": [[8.053, 10.464, 5.065], [0.015, 6.824, 2.785], [5.261, 0.344, 1.62], [4.027, 2.968, 0.006], [2.565, 1.861, 7.313], [7.009, 7.812, 1.923], [5.31, 9.377, 9.084], [2.389, 6.65, 5.693]], "O": [[6.697, 4.356, 3.355], [1.839, 4.463, 5.343], [4.797, 10.473, 4.251], [0.14, 6.963, 5.07], [9.56, 4.878, 5.761], [1.945, 0.403, 3.259], [6.848, 9.522, 0.421], [9.385, 9.255, 7.532], [7.819, 9.534, 3.073], [0.395, 3.397, 10.188], [9.021, 2.408, 8.814], [7.895, 10.219, 9.088], [2.282, 6.257, 3.12], [2.862, 7.633, 1.063], [3.363, 2.161, 5.197], [1.093, 8.019, 7.257], [9.361, 7.957, 0.739], [9.066, 10.494, 0.562], [5.153, 6.247, 2.346], [0.838, 3.952, 2.143], [4.284, 9.047, 6.854], [4.369, 2.49, 8.415], [9.724, 0.97, 3.2], [10.257, 9.72, 5.116], [8.786, 7.236, 6.176], [6.832, 7.691, 8.062], [2.527, 10.409, 5.971], [6.009, 4.991, 8.187], [0.98, 1.16, 9.026], [0.849, 8.975, 9.829], [7.109, 1.467, 2.137], [3.886, 4.096, 3.179], [4.555, 8.799, 2.001], [5.798, 3.735, 1.254], [6.436, 6.229, 5.881], [0.034, 2.337, 4.906], [8.891, 3.42, 1.199], [4.941, 7.014, 9.943], [1.296, 0.209, 0.902], [0.283, 9.018, 2.463], [10.104, 6.846, 9.042], [6.709, 2.081, 8.173], [8.723, 6.042, 3.989], [3.21, 1.498, 1.569], [3.114, 4.927, 0.644], [8.444, 0.811, 7.187], [8.648, 3.007, 3.777], [6.975, 3.774, 5.943], [7.716, 6.247, 10.314], [10.152, 5.618, 0.735], [2.977, 10.312, 8.297], [3.983, 7.756, 4.478], [6.67, 8.8, 5.668], [2.181, 6.702, 9.146], [5.453, 1.112, 9.974], [0.621, 3.181, 7.524], [4.402, 4.728, 6.033], [3.52, 9.723, 0.041]], "Si": [[0.923, 7.62, 8.813], [7.194, 7.498, 6.501], [9.268, 6.642, 10.413], [5.336, 4.659, 2.509], [0.053, 2.493, 8.886], [10.345, 3.998, 0.937], [5.928, 4.806, 6.59]]}}, "structure_relaxed_by_dft": {"cubic_cell_side_angstrom": 10.585, "positions_angstrom": {"Al": [[7.989, 4.478, 4.667], [0.33, 10.252, 3.664], [3.253, 0.589, 4.525], [2.381, 4.725, 2.247], [3.338, 6.426, 10.38], [3.416, 3.821, 4.939], [0.33, 3.795, 5.877], [3.729, 7.271, 2.797], [10.519, 9.356, 0.786], [6.355, 6.346, 9.164], [4.948, 8.973, 5.176], [1.972, 10.4, 9.76], [10.261, 8.395, 6.233], [8.343, 0.277, 2.161], [7.433, 3.149, 2.133]], "B": [[3.631, 8.759, 0.978], [5.487, 1.866, 8.822], [3.188, 9.811, 7.009], [2.144, 0.752, 1.858], [8.656, 10.223, 7.929], [9.704, 2.204, 3.94], [7.901, 10.0, 10.405], [9.484, 6.268, 5.177], [7.992, 1.82, 8.054]], "Ca": [[7.986, 10.47, 5.027], [0.02, 6.837, 2.778], [5.254, 0.351, 1.62], [4.009, 2.961, 10.58], [2.545, 1.838, 7.283], [7.009, 7.781, 1.937], [5.294, 9.35, 9.069], [2.385, 6.646, 5.675]], "O": [[6.68, 4.352, 3.357], [1.838, 4.465, 5.331], [4.805, 10.457, 4.254], [0.15, 6.983, 5.048], [9.54, 4.892, 5.744], [1.944, 0.401, 3.255], [6.821, 9.494, 0.43], [9.414, 9.237, 7.569], [7.831, 9.501, 3.061], [0.398, 3.391, 10.164], [9.004, 2.392, 8.776], [7.859, 10.191, 9.064], [2.272, 6.239, 3.109], [2.856, 7.615, 1.063], [3.356, 2.151, 5.183], [1.109, 8.008, 7.24], [9.356, 7.945, 0.738], [9.045, 10.473, 0.551], [5.139, 6.238, 2.338], [0.833, 3.908, 2.143], [4.284, 9.008, 6.846], [4.341, 2.478, 8.387], [9.712, 0.982, 3.18], [10.216, 9.744, 5.126], [8.779, 7.251, 6.163], [6.82, 7.669, 8.054], [2.525, 10.362, 5.938], [6.005, 4.975, 8.181], [0.974, 1.152, 9.0], [0.857, 8.944, 9.815], [7.096, 1.451, 2.178], [3.875, 4.088, 3.184], [4.535, 8.796, 2.01], [5.785, 3.709, 1.259], [6.452, 6.199, 5.865], [0.031, 2.345, 4.903], [8.86, 3.388, 1.171], [4.927, 7.004, 9.928], [1.289, 0.216, 0.894], [0.285, 9.022, 2.465], [10.086, 6.814, 9.02], [6.689, 2.071, 8.156], [8.701, 6.059, 3.964], [3.201, 1.513, 1.571], [3.107, 4.913, 0.656], [8.411, 0.791, 7.154], [8.645, 3.034, 3.747], [6.982, 3.749, 5.934], [7.697, 6.234, 10.31], [10.13, 5.598, 0.752], [2.964, 10.282, 8.274], [3.969, 7.741, 4.465], [6.655, 8.782, 5.658], [2.179, 6.669, 9.126], [5.435, 1.112, 9.958], [0.623, 3.189, 7.507], [4.406, 4.714, 6.022], [3.507, 9.716, 0.04]], "Si": [[0.923, 7.597, 8.793], [7.185, 7.484, 6.493], [9.253, 6.623, 10.399], [5.322, 4.649, 2.507], [0.053, 2.489, 8.863], [10.318, 3.974, 0.938], [5.929, 4.78, 6.584]]}}, "run_times": ["melt and quench on the learned potential PET-MAD-S 1.6 (with VASP's single points, to correct its pressure), 6 runs (97 to 100 atoms): 5,934 to 7,610 s each on 4 vCPUs (AMD EPYC).", "r²SCAN+rVV10 relaxation in VASP, 6 runs (97 to 100 atoms): 254 to 768 s each on 16 vCPUs (AMD EPYC).", "r²SCAN response to a field in VASP, 4 runs (97 to 100 atoms): 621 to 1,123 s each on 16 vCPUs (AMD EPYC, Intel Xeon).", "r²SCAN+rVV10 force constants in VASP, 4 runs (97 to 100 atoms): 393 to 502 s each on 16 vCPUs (AMD EPYC, Intel Xeon).", "r²SCAN+rVV10 elastic constants in VASP, 5 runs (97 to 100 atoms): 526 to 693 s each on 16 vCPUs (AMD EPYC).", "HSE06 levels in VASP, 4 runs (97 to 100 atoms): 110 to 149 s each on 16 vCPUs (AMD EPYC).", "r²SCAN optical spectrum in VASP, 4 runs (97 to 100 atoms): 405 to 576 s each on 16 vCPUs (AMD EPYC, Intel Xeon).", "r²SCAN+rVV10 elastic constants in VASP, with no result: 554 s on 16 vCPUs (AMD EPYC)."]}